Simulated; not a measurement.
{"material": "amorphous Si₉₀O₁₀ at 2.385 g/cm³", "nominal_atomic_percent": {"O": 10.0, "Si": 90.0}, "how_its_cells_were_made": "Learned potentials (NEPs) cooled 6 melts of about 100 atoms (starting temperature 2200 to 2700 K) at 4.4 to 240 K/ps, at the stated density. Of several coolings of each, the amorphous one of lowest energy was annealed by the learned potential PET-MAD. The amorphous ones were 4 from NEP89 and 2 from the NEP fitted to PBEsol. VASP, in r²SCAN+rVV10 without spin, then relaxed each glass's atoms at 0 K. Springs hindered gas molecules from forming while it was hot. The density is an input. So fast a quench leaves far more dangling bonds than a real film has, and the composition may really crystallise or unmix.", "cell": "Number 4 of 6. One cell's values scatter about the glass's.", "atoms_in_the_cell": {"O": 10, "Si": 90}, "structure": {"method": "A learned potential's quench, last relaxed in r²SCAN+rVV10 by our DFT code.", "cubic_cell_side_angstrom": 12.323, "positions_angstrom": {"O": [[0.89, 10.68, 11.25], [3.73, 7.34, 8.95], [2.77, 11.48, 6.78], [2.42, 11.63, 9.34], [2.07, 9.33, 8.16], [3.07, 9.43, 10.63], [3.08, 1.9, 0.8], [3.17, 11.96, 11.77], [4.58, 9.71, 8.56], [2.24, 5.84, 10.25]], "Si": [[7.32, 7.69, 1.25], [4.94, 7.7, 0.3], [2.61, 2.45, 7.87], [7.32, 7.59, 4.54], [5.41, 0.16, 5.82], [4.41, 6.07, 3.47], [7.72, 10.99, 2.65], [8.47, 0.59, 7.54], [7.44, 6.29, 10.15], [10.52, 4.18, 1.71], [8.89, 0.56, 9.77], [7.16, 0.21, 11.25], [5.45, 5.89, 11.29], [12.02, 11.44, 7.39], [6.53, 1.75, 7.07], [3.4, 1.28, 11.63], [3.32, 8.88, 9.1], [8.65, 10.99, 6.18], [10.63, 8.55, 11.92], [9.44, 2.12, 3.82], [10.67, 7.96, 3.2], [5.64, 2.86, 3.73], [10.74, 5.67, 3.58], [3.19, 0.66, 6.28], [0.11, 2.92, 1.18], [8.81, 7.07, 11.92], [10.48, 2.05, 10.48], [1.99, 10.76, 3.75], [7.91, 4.03, 9.85], [0.13, 1.56, 11.53], [8.71, 2.34, 1.57], [9.39, 10.69, 10.06], [1.34, 6.76, 1.74], [6.18, 9.43, 8.4], [1.41, 4.74, 0.54], [12.23, 5.43, 7.17], [7.11, 10.28, 10.45], [12.06, 8.43, 1.43], [6.06, 9.64, 0.15], [6.01, 2.8, 9.1], [5.47, 10.96, 2.13], [8.56, 7.15, 6.48], [6.38, 10.43, 6.31], [3.97, 9.55, 3.3], [0.15, 10.55, 5.24], [6.89, 3.79, 2.02], [3.85, 6.89, 5.62], [3.74, 5.88, 9.7], [0.89, 3.33, 6.63], [1.22, 6.88, 5.78], [6.59, 3.7, 5.73], [0.75, 5.78, 3.78], [0.02, 11.66, 12.27], [4.26, 4.09, 8.33], [11.55, 1.23, 4.23], [11.09, 11.39, 3.59], [3.65, 3.93, 3.4], [11.94, 7.98, 10.01], [1.6, 3.75, 4.43], [5.36, 5.5, 6.84], [11.73, 8.41, 5.3], [1.9, 2.39, 10.17], [8.49, 12.25, 0.83], [0.36, 10.67, 2.02], [9.86, 2.37, 7.15], [1.01, 2.0, 3.1], [1.82, 10.95, 7.97], [6.82, 7.07, 8.05], [11.85, 1.4, 6.55], [1.13, 4.67, 10.58], [2.68, 0.64, 3.92], [5.0, 0.6, 3.49], [9.14, 3.38, 11.76], [9.9, 9.02, 6.67], [5.45, 3.88, 0.17], [8.9, 3.64, 5.49], [3.47, 7.62, 2.05], [10.37, 5.35, 12.04], [2.42, 10.92, 10.8], [5.28, 8.71, 5.09], [6.7, 6.02, 2.87], [3.34, 3.54, 1.12], [11.57, 5.64, 9.47], [10.18, 10.87, 12.19], [10.19, 5.53, 5.85], [8.94, 12.12, 4.18], [5.57, 1.89, 11.18], [8.5, 8.83, 2.95], [10.09, 3.81, 9.0], [10.87, 9.62, 8.65]]}}, "density": {"method": "It's an input.", "g_per_cm3": 2.39}, "pressure": {"method": "The static pressure at that density, in r²SCAN+rVV10 by our DFT code.", "known_error": "It was within 1.5 GPa of VASP's in 19 films. It depends on the quench, and isn't a prediction of a deposited film's stress.", "gpa": 2.5}, "thermal_conductivity": {"method": "Calculated by the harmonic theory of Allen and Feldman, in r²SCAN+rVV10 without spin, by our plane-wave PAW DFT code. That relaxed the cell's atoms again at its volume, to 0.003 eV/Å, and found its force constants by perturbation theory, at 500 eV and the k-point (¼, ¼, ¼). They were interpolated to 4×4×4 wavevectors. The long-ranged forces of the Born charges are left out in this cell, where the filled and empty levels at that k-point, which may be a defect's, lie within 0.5 eV, and the levels there are smeared by 0.05 eV. A mode's diffusivity sums its couplings to the others by the heat flux, and we gave that sum's delta function a Gaussian's standard deviation of 1.2 meV, which is four spacings of the lower half of the modes. The modes have Bose–Einstein statistics, and the structure is frozen at every temperature. Anharmonicity, the long free paths of sound waves, any electrons' heat and a film's interfaces are left out.", "known_error": "It failed its check, and can read far too low. For 17 films of silicon nitride, silicon and carbon at room temperature, it gave a median 0.7 of the measured value, and 0.4 to 1.0 for eight in ten. It told them apart no better than one constant does. Hydrogenated silicon came out at a third of the measured value, and a bulk diamond-like carbon at under a tenth. Three carbon films read 0.8 to 1.5 at room temperature, and 0.4 to 0.9 at 100 K.", "cautions": ["Some of these results are doubtful; see the notes after them."], "at_300_k_w_per_m_k": 0.744, "along_x_y_and_z_at_300_k_w_per_m_k": [0.684, 0.824, 0.723], "by_temperature_w_per_m_k": {"100 K": 0.447, "150 K": 0.587, "200 K": 0.667, "250 K": 0.714, "300 K": 0.744, "400 K": 0.776, "500 K": 0.793, "600 K": 0.802}, "notes_on_the_results": {"cautions": ["In this cell, halving or doubling the Gaussian changes the value at 100 K by 13%."]}}, "run_times": ["r²SCAN+rVV10 relaxation, perturbation theory and Allen–Feldman sums in our DFT code (100 atoms): 1,581 s on 16 vCPUs (AMD EPYC)."]}